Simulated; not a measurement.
{"formula": "Ti4RuS8", "space_group": "C2/m", "property": "band gap", "method": {"name": "HSE06, without phonons or spin–orbit coupling", "program": "dft", "known_error": "In our tests HSE06 closed several narrow gaps, of up to 0.3 eV, and an optical one of 0.75 eV. A zero can also be false where the real crystal has a lower symmetry."}, "notes": ["The calculation keeps the crystal's symmetry, so it could miss a gap that needs orbitals or charges to order, or atoms to pair."], "structure": {"cell": {"a": 11.332, "b": 6.842, "c": 8.113, "beta": 133.47}, "sites": [["Ti", "4g", 0, 0.263, 0], ["Ti", "4i", 0.262, 0, 0.5078], ["Ru", "2c", 0, 0, 0.5], ["S", "4i", 0.0316, 0, 0.825], ["S", "4i", 0.4532, 0, 0.1663], ["S", "8j", 0.2054, 0.244, 0.6678]], "relaxed_in": "r²SCAN", "starting_structure": "a guess, made by putting other elements into another crystal's structure, and relaxing or resizing it with learned potentials"}, "values": {"band_gap_eV": 0.0}, "ground_state": {"method": "r²SCAN", "program": "dft", "energy_above_hull_meV_per_atom": 0, "band_gap_eV": 0.0, "magnetic_order": "none"}, "run_times": {"this_property": ["HSE06 single point with band energies (13 atoms, 4×4×4 k-mesh, bands at 9 k-points): 30 s on 16 vCPUs (AMD EPYC).", "HSE06 single point (13 atoms, 4×4×4 k-mesh): 19 s on 16 vCPUs (AMD EPYC).", "Together these used 13 vCPU-minutes."]}}